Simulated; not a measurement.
{"fragment": "CHCHC(C)O", "formula": "C4H2O", "face": "Mo(321)", "about": "Part of a network of reactions for the thermal atomic layer deposition of Mo on itself. The slab was cut from the crystal at rev-vdW-DF2's lattice (a = 3.149 Å), and is 8.2 Å thick, with its lowest 45% of atoms held. It has narrow (110) terraces, between close-packed steps. In rev-vdW-DF2's tests of this slab with Cl, CO and an adatom, a finer k-mesh than the energies' moved an energy of adsorption by up to 0.02 eV (0.9%), a wider cell (where the site was the same) by 0.010 eV (0.5%), and more held layers by 0.007 eV (0.4%), where the percentages are of those energies' mean size.", "method": "Plane-wave PAW DFT. rev-vdW-DF2 made the structures and vibrations, from starts that learned potentials proposed, and r²SCAN+rVV10, optB88-vdW and RPBE are single points on those structures. optB88-vdW is close kin to rev-vdW-DF2, so their agreement shows little, and RPBE has no dispersion, so it binds large fragments too weakly. A star marks what is adsorbed. Each fragment is alone in its cell on a clean face, where a film that grows is crowded and rough. Energies are electronic, with no zero-point energy unless they say so. The slab is Mo66, with its lowest 30 atoms held, in a cell of 1.11 nm² by 25 Å, with a dipole correction. Its k-mesh is 2×2 shifted for structures and 3×3 for energies, which are extrapolated from a Gaussian smearing of 0.2 eV. Each energy had a search for lower electronic states. rev-vdW-DF2's also tested for a magnet, and the other methods have spin only where it found one. Free molecules and solids were relaxed in rev-vdW-DF2 too, in cells and meshes of their own, and each method has one cutoff for them and the slab. Atoms count as bonded within 1.22 times the sum of their covalent radii plus 0.1 Å, and hollows of different stacking aren't told apart. Wavenumbers are with the slab held still, so by the reduced mass the stretch of a bond to one of its atoms is too low, by up to about half where that atom is much the lighter.", "search": "The learned potential PET-MAD relaxed 112 starts, which were made by docking it at random sites. It then tried 96 changes to the lowest. Another learned potential relaxed 144 more starts. DFT relaxed 4 of the proposed structures.", "known_errors": ["Against 9 binding energies of H, O and small molecules on Ru, Rh and Ir, derived from measurements, the mean absolute error was 0.33 eV (29% of the mean size) in rev-vdW-DF2, 0.49 (43%) in r²SCAN+rVV10, 0.33 (29%) in optB88-vdW and 0.29 (25%) in RPBE. In rev-vdW-DF2, all of them were too strong. RPBE's error is mostly that of NH₃ and two alkanes, which it binds too weakly or not at all. In rev-vdW-DF2, 7 differences between them of over 0.2 eV (0.61 on average) were 25% off, and 100% had the right sign. So rev-vdW-DF2 missed our pass mark (0.2 eV and 25%, with differences under 50% off and 85% right in sign). Trends between faces are barely tested. No measured case had a halogen, a precursor or a large ligand, or was on Mo or a compound.", "A random 75 early fragments were searched again, about three times as hard and from another seed. In rev-vdW-DF2 that found a state over 0.1 eV lower (3% of a mean formation energy) in 6 of them, by at most 0.8 eV. The larger ones among them had had about 50 to 65 starts on PET-MAD, where later ones have 112."], "first_starts_that_became_something_else_on_PET-MAD": {"C2H2* + CCO*": 4, "cyclo[C(O)CCHCH]*": 2, "CCHC(C)O* + H*": 1, "CHCC(C)O* + H*": 1, "others": 1}, "formation_energy_eV": {"reaction": "4 CH4(g) + H2O(g) → CHCHC(C)O* + 8 H2(g)", "rev-vdW-DF2": 2.38, "r²SCAN+rVV10": 2.8, "optB88-vdW": 2.5, "RPBE": 4.3, "range": "1.92 eV, 64% of their mean size (0.42 eV without RPBE)", "signs": "agree"}, "in_rev-vdW-DF2": {"bonded": "C to 3 Mo (×2); C to 2 Mo; O to 2 Mo; C to 1 Mo; H to 1 Mo", "bonds_to_the_slab_Å": {"C1–Mo(s)": [2.04, 2.19, 2.2], "C2–Mo(s)": [2.32, 2.56], "O3–Mo(s)": [2.16, 2.17], "C4–Mo(s)": [2.42], "C6–Mo(s)": [2.2, 2.25, 2.33], "H7–Mo(s)": [2.08]}, "own_bonds_Å": {"C1–C2": 1.43, "C2–O3": 1.39, "C2–C4": 1.46, "C4–H5": 1.1, "C4–C6": 1.47, "C6–H7": 1.14}, "bader_charge_e": -2.3, "bader_charges_e": {"C1": -0.82, "C2": 0.38, "O3": -1.07, "C4": -0.15, "H5": 0.05, "C6": -0.65, "H7": -0.02}, "work_function_eV": {"clean": 4.45, "with_it": 4.42}, "d_band_centre_of_the_bonded_atoms_when_clean_eV": -0.2, "largest_move_of_a_slab_atom_Å": 0.13, "wavenumbers_cm-1": "220 255 279 321 359 368 417 443 509 552 582 616 726 886 1050 1073 1208 1245 1306 2506 2999", "poses_and_their_eV_above_it_on_the_structures_mesh": [["C to 3 Mo (×2); C to 2 Mo; O to 2 Mo; C to 1 Mo; H to 1 Mo", 0.0], ["C to 4 Mo; C to 1 Mo (×2); O to 2 Mo; C to 3 Mo; H to 1 Mo", 0.03], ["C to 4 Mo; C to 2 Mo; O to 2 Mo; C to 1 Mo; C to 3 Mo", 0.2], ["C to 4 Mo; C to 3 Mo (×2); O to 2 Mo; C to 2 Mo; H to 1 Mo", 0.49]], "structure_Å": "C1 0.00 0.00 0.30; C2 -1.18 -0.34 1.03; O3 -1.52 -1.61 1.48; C4 -2.20 0.69 1.27; H5 -2.70 0.69 2.25; C6 -2.00 1.93 0.52; H7 -2.46 2.80 1.11; Mo(s) -1.11 -0.52 -1.52; Mo(s) -0.14 1.97 -0.65; Mo(s) 1.81 0.03 -0.63; Mo(s) -3.11 -1.21 0.07; Mo(s) -1.07 -3.16 0.04; Mo(s) -3.09 1.39 -1.46; Mo(s) -2.13 3.85 -0.65"}, "run_times": ["a search for a fragment's poses with the learned potential PET-MAD (73 atoms): 420 s on 16 vCPUs (AMD EPYC).", "relaxations with a learned potential, and not DFT (73 atoms): 19 s on one shared H100.", "rev-vdW-DF2 relaxation of a slab, 5 runs (66 to 73 atoms): 29 to 154 s each on 16 vCPUs (AMD EPYC, Intel Xeon).", "rev-vdW-DF2 single point on a slab, with a search for lower electronic states, 4 runs (66 to 73 atoms): 16 to 1,035 s each on 16 vCPUs (AMD EPYC, Intel Xeon).", "r²SCAN+rVV10 single point on a slab, with a search for lower electronic states, 2 runs (66 to 73 atoms): 117 to 162 s each on 16 vCPUs (AMD EPYC).", "optB88-vdW single point on a slab, with a search for lower electronic states, 2 runs (66 to 73 atoms): 36 to 69 s each on 16 vCPUs (AMD EPYC).", "RPBE single point on a slab, with a search for lower electronic states, 2 runs (66 to 73 atoms): 34 to 98 s each on 16 vCPUs (AMD EPYC, Intel Xeon).", "rev-vdW-DF2 force constants of an adsorbate by finite differences in the DFT code, 2 runs (73 atoms): 625 to 686 s each on 16 vCPUs (AMD EPYC, Intel Xeon)."]}